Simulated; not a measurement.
{"formula": "Y6Ir2Te3Se", "space_group": "C2/m", "property": "optical response and colour of a metal", "method": {"name": "r²SCAN+rVV10", "program": "dft", "known_error": "In our tests on 21 metals, its reflectance near 633 nm missed the measured one by 4 percentage points in the median, but by 19 to 28 in copper, TiN and AuAl₂, and in an earlier test by 38 in VN."}, "notes": ["The spectrum is that of independent particles, without local fields or spin–orbit coupling. The free electrons' damping isn't calculated, but taken as 0.1 eV. The transitions between bands are smeared by 0.1 eV, and their lifetimes, which would smooth peaks and dips, are left out.", "A reflectance is a flat surface's at normal incidence, and the colour is that of its mirror reflection in daylight. They and ε are means over polarisations. The film is free-standing and has that mean ε, and the sunlight is AM1.5G. The sphere is far smaller than the wavelength, and a value for a range is a mean over photon energy. The dip is the lowest clear local minimum from 390 to 750 nm, and its place is only rough.", "The lowest plasmon is taken as the first energy at which ε₁ rises through zero with an ε₂ under 2, or under 5 if that zero is sharp. The strongest peak of energy loss can lie far higher. Over 8 eV ε₁ often grazes zero, so the plasmon can be many eV wide, and another zero could have counted. Its energy hasn't been tested against measurement."], "values": {"unscreened_plasma_energy_of_free_electrons_eV": 1.62, "least_unscreened_plasma_energy_over_polarisations_eV": 1.34, "polarisation_of_plasmon_and_onset": "in the direction in which the crystal conducts best", "lowest_plasmon_eV": 14.72, "interband_onset_eV": null, "reflectance_percent": {"450 nm": 39, "550 nm": 33, "633 nm": 28, "650 nm": 28}, "permittivity_at_633_nm": {"ε1": 7.4, "ε2": 4.9}, "dip_in_reflectance": {"wavelength_nm": 650, "reflectance_percent": 28}, "interband_ε2": {"0.5 eV": 28, "0.75 eV": 28, "1 eV": 15, "1.25 eV": 12, "1.5 eV": 9.1, "2 eV": 4.9, "3 eV": 12, "5 eV": 11}, "colour_CIELAB": {"L*": 64, "a*": -3, "b*": -8, "C*": 9}, "sunlight_absorbed_by_an_opaque_piece_percent": 61, "daylight_through_a_10_nm_film_percent": 48, "width_of_hyperbolic_range_eV": 0.0, "absorption_of_a_small_sphere_in_water_um2_per_um3": {"400 to 700 nm": 10, "700 to 1350 nm": 9.1}, "mean_interband_ε2_from_800_to_2500_nm": 18}, "structure": {"cell": {"a": 18.706, "b": 4.143, "c": 8.604, "beta": 106.21}, "sites": [["Y", "4i", 0.1683, 0, 0.6319], ["Y", "4i", 0.1746, 0, 0.0674], ["Y", "4i", 0.4816, 0, 0.252], ["Ir", "4i", 0.3306, 0, 0.1547], ["Te", "2a", 0, 0, 0], ["Te", "4i", 0.3409, 0, 0.6535], ["Se", "2c", 0, 0, 0.5]], "relaxed_in": "r²SCAN+rVV10", "starting_structure": "a calculated one from the Alexandria database"}, "ground_state": {"method": "r²SCAN+rVV10", "program": "dft", "energy_above_hull_meV_per_atom": 21, "magnetic_order": "none"}, "notes_on_the_results": {"notes": ["The free electrons' plasma energy is 1.62 eV (1.9 along b, 1.6 at 34° from a and 1.3 at 50° from c). The plasmon is given for light polarised in the direction in which the crystal conducts best. That polarisation's ε₁ first rises through zero at 0.47 eV, but with an ε₂ of 30 that is too damped to count as a plasmon. The lowest zero that is sharp, or has little loss, is the plasmon at 14.72 eV.", "Up to 8 eV, the mean ε₂ of the transitions between bands has local peaks of 12 at 3.0 eV and 12 at 4.5 eV. For light polarised in the direction in which the crystal conducts best, the ε₂ of the transitions between bands is already over 1 at 0.3 eV, the lowest energy that is looked at, so no onset is given. A clear window, in which it stays under 1 just above the plasmon, is looked for only where the plasmon lies under 5 eV.", "At 633 nm, depending on the polarisation, the reflectance runs from 26 to 30%, a contrast of 4 points.", "Between 0.5 and 5 eV, a small sphere of it in water absorbs with its most prominent peak at 1.60 eV, where its cross-section for each volume is 11 μm² per μm³ and ε is 1.6 + 6.8i for the polarisation that absorbs most. By 5 eV that cross-section has risen further, to 41. The sphere's plasmon needs ε₁ near −3.5 and a small ε₂.", "From 0.68 eV to 1.15 eV, ε₁ is negative for one polarisation and positive for another, and that is the widest of several such stretches. But to count as hyperbolic it has to be larger in size than ε₂ in both, and no such range is 0.05 eV wide. Within that stretch it comes nearest at 1.04 eV, where ε is −3.9 + 9.4i at 23° from c and 6.8 + 17i at 40° from a.", "The remaining notes are on the crystal's structure and ground state.", "Spin–orbit coupling takes the ground state's density of states at the Fermi level from 0.33 to 0.26 per eV per atom."]}, "run_times": {"this_property": ["r²SCAN+rVV10 single point with independent-particle optics (12 atoms, 192 k-points, 96-point k-mesh for the optics, 211 bands, k·p interpolation between the k-points): 53 s on 16 vCPUs (AMD EPYC)."]}}